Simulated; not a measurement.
{"formula": "Y3MgO", "space_group": "Pm-3m", "property": "core-level binding energy in X-ray photoemission", "of": {"line": "O 1s"}, "method": {"name": "HSE06 without the valence electrons' spin–orbit coupling, with a core electron lifted to the Fermi level on one atom in a supercell of 40 atoms, and the valence electrons relaxed (ΔSCF)", "program": "dft", "known_error": "In our tests without moments, this calculation in HSE06 missed 25 measured lines of B to Ti by 0.45 eV on average, mostly on the low side."}, "notes": ["The energies are the calculation's own, with no measured line to set their scale. In the supercell, the DFT code's search for a lower state of the electrons was off. Satellites, vibrations and surfaces are left out."], "structure": {"cell": {"a": 4.835}, "sites": [["Y", "3c", 0, 0.5, 0.5], ["Mg", "1a", 0, 0, 0], ["O", "1b", 0.5, 0.5, 0.5]], "relaxed_in": "r²SCAN", "starting_structure": "a calculated one from the Alexandria database"}, "values": {"binding_energy_from_the_fermi_level_eV": 530.71, "counted_from": "the Fermi level"}, "ground_state": {"method": "r²SCAN", "program": "dft", "energy_above_hull_meV_per_atom": 28, "magnetic_order": "none"}, "notes_on_the_results": {"notes": ["The same calculation in plain r²SCAN gives 531.28 eV. Part of that difference is the core's own, and alike in all of the element's crystals."]}, "run_times": {"this_property": ["HSE06 single point (5 atoms, 256 k-points): 12 s on 16 vCPUs (AMD EPYC).", "HSE06 ΔSCF core-level binding energy from a ground state and a spin-polarised core-hole run (40 atoms, 32 k-points): 12 min on 32 vCPUs (AMD EPYC).", "r²SCAN single point (5 atoms, 256 k-points): 4 s on 4 vCPUs (AMD EPYC).", "r²SCAN ΔSCF core-level binding energy from a ground state and a spin-polarised core-hole run (40 atoms, 32 k-points): 49 s on 16 vCPUs (AMD EPYC).", "Together these used 6.8 vCPU-hours."]}}